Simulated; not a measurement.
{"formula": "ZnFe2O4", "space_group": "Fd-3m", "property": "the elastic constants, and the bulk, shear and Young's moduli, in HSE06+D3", "method": {"name": "small strains in HSE06, starting from the crystal as relaxed in HSE06+D3", "program": "dft", "run_in": "HSE06+D3", "as_run": ["The DFT code strained the relaxed crystal in HSE06+D3. Its stresses aren't corrected for its coarse k-mesh, since we make no such correction for a magnetic insulator."], "in_general": "The crystal is relaxed in HSE06, with D3 dispersion if its ground state is in HSE06+D3 or has layers, chains or molecules, and strained slightly along each independent direction, in its magnetic order. Each cell's atoms are relaxed on a coarse k-mesh, and r²SCAN's change of stress on a fine one corrects for that, except in magnetic, correlated or nearly gapless insulators. The moduli are Hill's means at 0 K. The DFT code relaxes the crystal and each strained cell's atoms, and gives the stresses. Our own scripts combine them and fit the constants."}, "notes": ["The DFT code strained the relaxed crystal in HSE06+D3. Its stresses aren't corrected for its coarse k-mesh, since we make no such correction for a magnetic insulator."], "structure": {"origin_choice": 2, "cell": {"a": 8.4}, "sites": [["Zn", "8a", 0.125, 0.125, 0.125], ["Fe", "16d", 0.5, 0.5, 0.5], ["O", "32e", 0.2601, 0.2601, 0.2601]], "relaxed_in": "HSE06+D3", "starting_structure": "a measured one from the Crystallography Open Database"}, "values": {"bulk_modulus_in_HSE06+D3_in_GPa": 193, "shear_modulus_in_HSE06+D3_in_GPa": 79, "Young's_modulus_in_HSE06+D3_in_GPa": 208}, "notes_on_the_results": {"notes": ["Elastic constants in GPa (atoms relaxed under strains of about 1%): C₁₁ = 265, C₁₂ = 157, C₄₄ = 101.", "A polycrystal, by Hill's mean: bulk modulus 193 GPa, shear modulus 78.9 GPa, Young's modulus 208 GPa, Poisson's ratio 0.32."]}, "run_times": {"this_calculation": ["HSE06+D3 relaxation in a fixed cell for the elastic constants, 3 runs (14 atoms, 4×4×4 k-mesh, spin-polarised): from 41 s (1 step) to 13 min (6 steps) on 16 vCPUs (Intel Xeon), summing to 25 min."]}}